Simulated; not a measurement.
{"formula": "Ba3Pd8In", "space_group": "R3m", "property": "optical response and colour of a metal", "method": {"name": "r²SCAN", "program": "dft", "known_error": "In our tests on 21 metals, its reflectance near 633 nm missed the measured one by 4 percentage points in the median, but by 19 to 28 in copper, TiN and AuAl₂, and in an earlier test by 38 in VN."}, "notes": ["The spectrum is that of independent particles, without local fields or spin–orbit coupling. The free electrons' damping isn't calculated, but taken as 0.1 eV. The transitions between bands are smeared by 0.1 eV, and their lifetimes, which would smooth peaks and dips, are left out.", "A reflectance is a flat surface's at normal incidence, and the colour is that of its mirror reflection in daylight. They and ε are means over polarisations. The film is free-standing and has that mean ε, and the sunlight is AM1.5G. The sphere is far smaller than the wavelength, and a value for a range is a mean over photon energy.", "The lowest plasmon is taken as the first energy at which ε₁ rises through zero with an ε₂ under 2, or under 5 if that zero is sharp. The strongest peak of energy loss can lie far higher. Over 8 eV ε₁ often grazes zero, so the plasmon can be many eV wide, and another zero could have counted. Its energy hasn't been tested against measurement."], "values": {"unscreened_plasma_energy_of_free_electrons_eV": 2.57, "least_unscreened_plasma_energy_over_polarisations_eV": 2.37, "polarisation_of_plasmon_and_onset": "across c", "lowest_plasmon_eV": 8.73, "interband_onset_eV": null, "reflectance_percent": {"450 nm": 49, "550 nm": 54, "633 nm": 56, "650 nm": 57}, "permittivity_at_633_nm": {"ε1": -0.21, "ε2": 23}, "interband_ε2": {"0.5 eV": 12, "0.75 eV": 21, "1 eV": 31, "1.25 eV": 27, "1.5 eV": 27, "2 eV": 22, "3 eV": 11, "5 eV": 7.1}, "plasmonic_quality_−ε1/ε2_at_633_nm": 0.01, "colour_CIELAB": {"L*": 78, "a*": 1, "b*": 5, "C*": 5}, "sunlight_absorbed_by_an_opaque_piece_percent": 47, "daylight_through_a_10_nm_film_percent": 25, "width_of_hyperbolic_range_eV": 0.0, "absorption_of_a_small_sphere_in_water_um2_per_um3": {"400 to 700 nm": 17, "700 to 1350 nm": 4.0}, "mean_interband_ε2_from_800_to_2500_nm": 25}, "structure": {"cell": {"a": 5.593, "c": 27.424}, "sites": [["Ba", "3a", 0, 0, 0], ["Ba", "3a", 0, 0, 0.1264], ["Ba", "3a", 0, 0, 0.5055], ["Pd", "3a", 0, 0, 0.3139], ["Pd", "3a", 0, 0, 0.8147], ["Pd", "9b", 0.1661, 0.8339, 0.9004], ["Pd", "9b", 0.1688, 0.8312, 0.3951], ["In", "3a", 0, 0, 0.6292]], "relaxed_in": "r²SCAN", "starting_structure": "a calculated one from the Alexandria database"}, "ground_state": {"method": "r²SCAN", "program": "dft", "energy_above_hull_meV_per_atom": 72, "magnetic_order": "none"}, "notes_on_the_results": {"notes": ["The free electrons' plasma energy is 2.57 eV (2.7 across c and 2.4 along c). The plasmon is given for light polarised across c, where the crystal conducts best. That polarisation's ε₁ first rises through zero at 0.47 eV, but with an ε₂ of 18 that is too damped to count as a plasmon. The lowest zero that is sharp, or has little loss, is the plasmon at 8.73 eV.", "Up to 8 eV, the mean ε₂ of the transitions between bands has a local peak of 31 at 1.0 eV. For light polarised across c, the ε₂ of the transitions between bands is already over 1 at 0.3 eV, the lowest energy that is looked at, so no onset is given. A clear window, in which it stays under 1 just above the plasmon, is looked for only where the plasmon lies under 5 eV.", "At 633 nm, by axis, ε is −1.2 + 21i across c and 1.8 + 27i along c.", "The absorption of a small sphere of it in water has no strong, clear peak between 0.5 and 5 eV, but rises to 70 μm² per μm³ by 5 eV. The sphere's plasmon needs ε₁ near −3.5 and a small ε₂.", "From 3.32 eV to 3.75 eV, ε₁ is negative for one polarisation and positive for another, and that is the widest of several such stretches. But to count as hyperbolic it has to be larger in size than ε₂ in both, and no such range is 0.05 eV wide. Within that stretch it comes nearest at 3.60 eV, where ε is 0.54 + 10i across c and −1.0 + 10i along c."]}, "run_times": {"this_property": ["r²SCAN single point with independent-particle optics (12 atoms, 256 k-points, 220 bands, k·p interpolation between the k-points): 4.8 min on 4 vCPUs (Intel Xeon)."]}}